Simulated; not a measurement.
{"formula": "Cs3Sc2NpS6", "space_group": "C2/m", "property": "refractive index and optical absorption", "method": {"name": "r²SCAN+rVV10 by independent particles, moved to HSE06's gap, without excitons, local fields, phonons or spin–orbit coupling", "program": "dft", "known_error": "We have no test on magnets, and in our tests on 54 other crystals with direct gaps over 1.2 eV, it missed the refractive index measured below the gap by 3% on average."}, "notes": ["Spin–orbit coupling, which is left out, splits a partly filled f shell, and may change the gap and this spectrum markedly.", "The onsets share the error of HSE06's gap. We have no test on such magnets, and in our tests on four magnetic dioxides of actinides HSE06 missed the measured gap by 0.3 eV on average.", "The remaining notes are on the crystal's structure and ground state.", "A partly filled 5f shell has several states in r²SCAN, and a calculation can end in one that is up to 0.1 eV per atom above the lowest, with another gap and another ranking of the magnetic orders.", "The ground state's moments on neptunium are the spins alone, without the orbital moments that spin–orbit coupling brings. The real moments on neptunium, and their order, may be quite different, or they may vanish.", "r²SCAN puts the filled 5f levels of neptunium too high and the empty ones too low, so the real gap may be much wider than r²SCAN's.", "r²SCAN+rVV10 can choose the wrong magnetic order, or give one to a crystal that really has none."], "caution": "Some of these results are doubtful; see the notes after them.", "structure": {"cell": {"a": 6.869, "b": 11.893, "c": 8.286, "beta": 106.05}, "sites": [["Cs", "2a", 0, 0, 0], ["Cs", "4g", 0, 0.3356, 0], ["Sc", "4h", 0, 0.1668, 0.5], ["Np", "2d", 0, 0.5, 0.5], ["S", "4i", 0.2071, 0, 0.6767], ["S", "8j", 0.2352, 0.324, 0.6779]], "relaxed_in": "r²SCAN+rVV10", "starting_structure": "a calculated one from the Alexandria database"}, "values": {"refractive_index_at_long_wavelengths": 2.36, "electronic_permittivity": 5.58, "refractive_index_at_589_nm": 2.61, "refractive_index_at_589_nm_by_polarisation": {"perpendicular to the ab plane": 2.32, "at 11° from b": 2.73, "at 11° from a": 2.77}, "birefringence_at_long_wavelengths": 0.236, "birefringence_at_589_nm": 0.454, "abbe_number": null, "onset_of_direct_absorption_at_1_per_μm_eV": 1.66, "onset_above_band_gap_eV": 0.08, "onset_of_direct_absorption_at_10_per_μm_eV": 2.17, "direct_absorption_at_589_nm_per_μm": 8.4, "efficiency_of_an_ideal_solar_cell_0.5_μm_thick_by_direct_absorption_percent": 28.1}, "ground_state": {"method": "r²SCAN+rVV10", "program": "dft", "energy_above_hull_meV_per_atom": 14, "magnetic_order": "antiferromagnetic"}, "notes_on_the_results": {"notes": ["Every transition is moved up by 0.87 eV, which makes the least direct gap 1.60 eV, as in HSE06. That is also its band gap, to within 0.02 eV.", "The transition across r²SCAN+rVV10's least direct gap is weak: its Kane energy 2|p|²/m is 0.13 eV, as a mean over polarisations. The first transition at that point whose mean Kane energy is 1 eV or more lies 2.14 eV higher.", "Some polarisation reaches 1 per μm at 1.61 eV, and at 2.06 eV all of them do, a spread of 0.45 eV. The first polarisation lies at 31° from a and the last perpendicular to the ab plane, 89° apart.", "Up to 9 eV, the mean ε₂, smoothed by 0.1 eV, has peaks of 2.3 at 2.6 eV, 5.8 at 4.5 eV, 6.2 at 6.3 eV and 6.2 at 8.2 eV.", "Light of 589 nm lies above the direct gap, so the index there is the real part of a complex one, which we haven't tested and which can change fast with the wavelength. The mean index doesn't rise from 656 nm to 486, where it is 2.67 and 2.48, so it has no Abbe number.", "Sunlight (AM1.5G) offers 26.2 mA/cm² above the band gap of 1.58 eV, of which a film 500 nm thick on a mirror, with no reflection at its front, absorbs 23.9. With only the radiative loss of a perfect absorber with that gap, a film's efficiency would be 28.1%. That is as uncertain as the absorption near the edge.", "The shift exceeds the gap that it corrects, so the strength of the absorption near the edge is uncertain. Where that absorption is strong, the index is uncertain too, even at long wavelengths. In a magnet one shift for all transitions is crude, and those within an ion's own shell, which colour many such crystals, are missing. With Np, spin–orbit coupling could lower the edge by anything from almost nothing to about 1.2 eV, and no value from this spectrum is corrected for that. If p, d or f levels of Np form a band edge, spin–orbit coupling mixes them, which can brighten a weak or forbidden transition, though not one that parity forbids, and can shrink the spread between polarisations. r²SCAN+rVV10 misplaces the f levels of Np, so the transitions from or to them are unreliable."]}, "run_times": {"this_property": ["HSE06 single point with band energies, 2 runs (24 atoms, 12 k-points, bands at 6 k-points, spin-polarised): 19 min each on 32 vCPUs (Intel Xeon).", "PBEsol+U single point, 2 runs (24 atoms, 6 k-points, spin-polarised): 34 to 89 s each on 4 vCPUs (Intel Xeon).", "PBEsol+U single point (24 atoms, 6 k-points, spin-polarised): 13 min on 16 vCPUs (Intel Xeon).", "PBEsol+U search for the lowest filling of the orbitals (24 atoms, 6 k-points, spin-polarised, light settings): 4.9 min on 4 vCPUs (Intel Xeon).", "r²SCAN+rVV10 single point with independent-particle optics, with its SCF unconverged, 4 runs (24 atoms, 64 k-points, spin-polarised): from 11 min (1 k-point for the optics, 81 empty bands) to 34 min (160 empty bands) on 16 vCPUs (Intel Xeon), summing to 78 min.", "r²SCAN+rVV10 single point with independent-particle optics, 2 runs (24 atoms, 64 k-points, spin-polarised): 17 min (1 k-point for the optics, 81 empty bands) and 45 min (160 empty bands, k·p interpolation between the k-points) on 32 vCPUs (Intel Xeon).", "Together these used 78 vCPU-hours."]}}